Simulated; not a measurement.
{"formula": "Na2Mg2RuH8", "space_group": "Pbam", "property": "dielectric response", "method": {"name": "r²SCAN perturbation theory, at 0 K", "program": "dft", "known_error": "In our tests against measurements, in r²SCAN, electronic permittivities under 5, in transition metals' compounds, were typically 10% off (4 crystals), and static ones under 20 were 4% off (85, mostly measured at room temperature)."}, "notes": ["The indices and the reflectance, at normal incidence, hold well below the gap and above the vibrations, and the polarisability is by Clausius and Mossotti's relation. A single permittivity is a mean over directions, and the single index and the reflectance follow from the mean electronic permittivity. The principal indices are listed lowest first, and the birefringence is their spread.", "Tensors have x along a and y in the plane of a and b, and a Born tensor is that of the atom at its site's listed position, with a row for each direction of the field. An element's sites are numbered in the structure's order.", "The listed frequencies are harmonic, at Γ and transverse, with each degenerate set given once. Stability away from Γ wasn't calculated.", "The remaining notes are on the crystal's structure and ground state.", "The gap in r²SCAN is typically 20 to 30% too narrow, by our tests."], "caution": "Some of these results are doubtful; see the notes after them.", "structure": {"cell": {"a": 5.337, "b": 11.005, "c": 4.619}, "sites": [["Na", "4g", 0.0016, 0.3595, 0], ["Mg", "4h", 0.041, 0.868, 0.5], ["Ru", "2a", 0, 0, 0], ["H", "4g", 0.0394, 0.847, 0], ["H", "4h", 0.1434, 0.2808, 0.5], ["H", "8i", 0.2264, 0.0137, 0.2528]], "relaxed_in": "r²SCAN", "starting_structure": "a calculated one from the Materials Cloud three-dimensional crystals database, as copied in the data set Massive Atomic Diversity"}, "values": {"static_permittivity": 10.2, "electronic_permittivity": 3.58, "ionic_permittivity": 6.57, "refractive_index": 1.89, "principal_refractive_indices": [1.805, 1.897, 1.972], "birefringence": 0.167, "reflectance_below_the_gap": 0.095, "electronic_polarisability_Å3_per_formula_unit": 15.0, "static_permittivity_tensor": [[7.58, 0, 0], [0, 8.26, 0], [0, 0, 14.6]], "electronic_permittivity_tensor": [[3.26, 0, 0], [0, 3.6, 0], [0, 0, 3.89]], "born_charges_e": [{"site": "Na", "mean": 1.08, "tensor": [[1.2, -0.01, 0], [0.02, 1.1, 0], [0, 0, 0.93]]}, {"site": "Mg", "mean": 1.84, "tensor": [[1.4, -0.02, 0], [-0.16, 1.84, 0], [0, 0, 2.28]]}, {"site": "Ru", "mean": -2.4, "tensor": [[-2.06, -0.04, 0], [-0.05, -2.28, 0], [0, 0, -2.87]]}, {"site": "H1", "mean": -0.29, "tensor": [[0.07, 0.12, 0], [0.16, -0.99, 0], [0, 0, 0.05]]}, {"site": "H2", "mean": -0.96, "tensor": [[-1.03, -0.28, 0], [-0.3, -1.02, 0], [0, 0, -0.85]]}, {"site": "H3", "mean": -0.23, "tensor": [[-0.3, -0.03, -0.31], [-0.03, 0.1, -0.03], [-0.55, -0.06, -0.49]]}], "infrared_active_frequencies_cm-1": [77, 119, 126, 153, 163, 178, 194, 198, 232, 254, 269, 315, 495, 638, 671, 671, 742, 753, 791, 831, 833, 869, 978, 978, 1280, 1408, 1615, 1655, 1695, 1730, 1730], "permittivity_that_each_adds": [0.01, 2.21, 0.05, 0.06, 0.57, 0.55, 0.0, 0.19, 0.63, 0.87, 0.0, 0.01, 0.42, 0.29, 0.01, 0.0, 0.07, 0.05, 0.1, 0.05, 0.0, 0.0, 0.0, 0.0, 0.12, 0.14, 0.09, 0.05, 0.0, 0.02, 0.0], "other_optical_frequencies_cm-1": [87, 91, 93, 114, 134, 162, 170, 198, 205, 214, 217, 242, 254, 255, 283, 296, 340, 365, 372, 503, 516, 522, 596, 600, 652, 721, 752, 777, 781, 801, 822, 841, 869, 942, 942, 1283, 1478, 1615, 1868, 1868, 1902, 1905, 1929, 1929], "highest_polar_longitudinal_frequency_cm-1": 1754}, "ground_state": {"method": "r²SCAN", "program": "dft", "energy_above_hull_meV_per_atom": 0, "magnetic_order": "none"}, "notes_on_the_results": {"notes": ["The k-mesh may be coarse for the vibrations. It wasn't refined further, since a small error in their forces would change the static permittivity by under 4%.", "Of the 6.57 that the ions add to the mean permittivity, 2.21 comes from the vibration at 119 cm⁻¹ (kinetic energy 75% Na and 22% Ru), 0.87 from that at 254 cm⁻¹ (73% Mg and 24% Ru) and 0.63 from that at 232 cm⁻¹ (66% Mg and 30% Ru). The polar vibrations' mean frequency, weighted by what each adds and taken over inverse squares, is 168 cm⁻¹.", "The lowest optical vibration's kinetic energy is 63% Ru, 20% Na and 13% Mg, and the highest one's 100% H.", "The structure's symmetry forbids piezoelectricity."]}, "run_times": {"this_property": ["r²SCAN DFPT Γ-point phonons, permittivity and Born charges with their ground state (26 atoms, 40 k-points, further k-points of its own for the field's response): 75 s on 16 vCPUs (Intel Xeon)."]}}